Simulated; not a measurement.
{"formula": "BaAg2CuV2O8", "space_group": "P-1", "property": "relaxed structure and formation energy", "method": {"name": "r²SCAN+U (U = 3 eV on Cu and 1 eV on V)", "program": "dft", "known_error": "On oxides, oxysalts and halides of mono- and divalent Cu in our tests, each left out of the fit of its elements' energies, it missed measured formation enthalpies by 0.02 eV per atom on average. Its competing phases and elements may have used one too. Put on one zero, their energies agreed within 0.13 meV per atom in nine of ten, but about one magnetic run in fifty ended in another state."}, "notes": ["The hull is built from a list of measured and predicted phases of these elements, in the same method. Most of those were relaxed by a learned potential and then loosely by DFT, which in a few left the potential's cell as it was.", "The energies of the metals with a U, and of O₂, F₂ and Cl₂, each have a shift that is fitted to measured formation enthalpies.", "A label such as Ag1 counts that element's sites, in the structure's order.", "Our list of phases has no other structure of this formula, so none was compared.", "In our tests on ten oxides and oxychlorides of divalent Cu, the gap in r²SCAN with a U missed measured ones by 0.4 eV on average, and was from 1.0 too narrow to 0.4 too wide.", "r²SCAN+U can choose the wrong magnetic order, or give one to a crystal that really has none.", "Where Cu is beyond divalent, the gap and the moments can be false: r²SCAN with a U gave both to LaCuO₃, whose films are paramagnetic metals (Wang et al., arXiv:2504.07369, 2025)."], "caution": "Some of these results are doubtful; see the notes after them.", "values": {"formation_energy_eV_per_atom": -1.925, "energy_above_hull_meV_per_atom": 11, "band_gap_eV": 1.47, "gap_is_direct": false, "least_direct_gap_eV": 1.54, "density_g_per_cm3": 5.62, "volume_Å3_per_atom": 13.64, "magnetic_order": "ferromagnetic", "kind_of_order_is_decided_in_this_method": false, "net_moment_μB_per_formula_unit": 1.0, "dimensions_of_bonding": 3, "is_polar": false, "nearest_neighbours_Å": {"V–O": 1.68, "Cu–O": 1.94, "Ag–O": 2.31, "Ba–O": 2.7}, "neighbours": {"Ag1": "5 O at 2.37 to 2.47 Å [AgO₅ trigonal bipyramid]", "Ag2": "6 O (4 at 2.31 to 2.42 and 2 at 3.01 to 3.03 Å) and 1 V at 3.11 Å [2 more O at 3.13 to 3.17 Å]", "Ba": "10 O at 2.70 to 3.07 Å [1 more O at 3.69 Å]", "Cu1 and Cu2": "6 O (4 at 1.94 to 1.97 and 2 at 2.50 to 2.55 Å)", "V1": "4 O at 1.69 to 1.75 Å and 1 Ag at 3.11 Å [VO₄ tetrahedron, angles 104 to 112°]", "V2": "4 O at 1.68 to 1.75 Å [VO₄ tetrahedron]", "O1": "1 V at 1.75 Å, 1 Cu at 1.95 Å (V–O–Cu 145°), 2 Ag at 2.39 and 3.01 Å and 1 Ba at 2.87 Å", "O2": "1 V at 1.71 Å, 2 Ag at 2.42 and 2.44 Å, 1 Cu at 2.55 Å and 1 Ba at 2.95 Å", "O3": "1 V at 1.71 Å, 1 Ag at 2.31 Å, 1 Cu at 2.50 Å and 1 Ba at 2.80 Å", "O4, O5 and O7": "1 V at 1.74 to 1.75 Å, 1 Cu at 1.94 to 1.97 Å (V–O–Cu 135 to 152°), 1 Ag at 2.35 to 2.47 Å and 1 Ba at 2.70 to 2.91 Å", "O6 and O8": "1 V at 1.68 to 1.69 Å, 1 Ag at 2.37 to 2.42 Å (V–O–Ag 160 to 161°) and 2 Ba at 2.90 to 3.07 Å"}, "shortest_distances_of_other_pairs_Å": {"Ag–Cu": 3.15, "Cu–V": 3.43, "Ba–V": 3.54, "Ba–Cu": 3.57, "Ag–Ag": 3.75, "Ag–Ba": 3.75}, "lowest_mixture_of_other_formulas": [{"formula": "Ag3VO4", "space_group": "C2/c", "share_of_atoms": 0.381, "formation_energy_eV_per_atom": -1.208, "structure_is_from": "the Materials Project"}, {"formula": "BaCu2V2O8", "space_group": "I-42d", "share_of_atoms": 0.309, "formation_energy_eV_per_atom": -2.143, "structure_is_from": "the Materials Project"}, {"formula": "Ba2V2O7", "space_group": "P-1", "share_of_atoms": 0.262, "formation_energy_eV_per_atom": -2.956, "structure_is_from": "the Materials Project"}, {"formula": "CuO", "space_group": "C2/c", "share_of_atoms": 0.048, "formation_energy_eV_per_atom": -0.813, "structure_is_from": "the Materials Project"}], "energy_above_that_mixture_meV_per_atom": 11}, "structure": {"cell": {"a": 5.41, "b": 5.609, "c": 14.266, "alpha": 94.96, "beta": 90.73, "gamma": 117.47}, "sites": [["Ag", "2i", 0.2938, 0.6049, 0.091], ["Ag", "2i", 0.335, 0.6788, 0.5911], ["Ba", "2i", 0.0493, 0.0648, 0.7518], ["Cu", "1a", 0, 0, 0], ["Cu", "1b", 0, 0, 0.5], ["V", "2i", 0.3332, 0.674, 0.3729], ["V", "2i", 0.3668, 0.7318, 0.8753], ["O", "2i", 0.0738, 0.7502, 0.4152], ["O", "2i", 0.1726, 0.4403, 0.9247], ["O", "2i", 0.255, 0.3508, 0.3912], ["O", "2i", 0.2782, 0.9817, 0.9162], ["O", "2i", 0.2751, 0.1621, 0.1056], ["O", "2i", 0.286, 0.6628, 0.7588], ["O", "2i", 0.3365, 0.0937, 0.5785], ["O", "2i", 0.3502, 0.7124, 0.2567]], "relaxed_in": "r²SCAN+U (U = 3 eV on Cu and 1 eV on V)", "before_relaxation": {"source": "a calculated one from the Materials Project", "space_group": "P-1", "cell": {"a": 5.479, "b": 5.706, "c": 14.527, "alpha": 94.99, "beta": 90.49, "gamma": 117.82}, "sites": [["Ag", "2i", 0.3105, 0.6237, 0.0881], ["Ag", "2i", 0.3299, 0.6684, 0.5897], ["Ba", "2i", 0.0328, 0.0438, 0.7513], ["Cu", "1a", 0, 0, 0], ["Cu", "1b", 0, 0, 0.5], ["V", "2i", 0.3409, 0.6822, 0.3731], ["V", "2i", 0.3575, 0.7163, 0.8749], ["O", "2i", 0.0785, 0.7622, 0.4132], ["O", "2i", 0.1484, 0.4168, 0.919], ["O", "2i", 0.2604, 0.3603, 0.3961], ["O", "2i", 0.2659, 0.9663, 0.9152], ["O", "2i", 0.2845, 0.1809, 0.1006], ["O", "2i", 0.2989, 0.6634, 0.7573], ["O", "2i", 0.3234, 0.0785, 0.5807], ["O", "2i", 0.3546, 0.7051, 0.2564]]}}, "notes_on_the_results": {"notes": ["DFT reaches this structure both by itself and after a learned potential has taken the relaxation's first steps. No distortion of lower symmetry was looked for, except any that an order of spins or orbitals brings, so the crystal may be unstable against one.", "Another state ties with parallel spins, which are shown by convention.", "The lowest orders that were compared lie within 1 meV per magnetic atom of each other, so in this method the crystal would order only below about 10 K, if at all, unless other pairs of spins couple more strongly.", "The formation energy is relative to fcc Ag, bcc Ba, Cu's fitted energy, V's fitted energy and O₂'s fitted energy.", "The magnetic order is undecided, since the lowest states are too close to rank with confidence.", "The gap depends on the order: in r²SCAN+U and on the same k-points, another state, with opposed spins and no net moment, has a gap that is 0.06 eV wider.", "Occupations of the d shells' natural orbitals, out of 1 for each spin, with U = 3 eV on Cu and 1 eV on V: Cu1, majority 1.00 × 2, 0.99, 0.98 × 2 and minority 1.00 × 2, 0.99, 0.98, 0.32; Cu2, majority 1.00 × 2, 0.99, 0.98 × 2 and minority 1.00 × 2, 0.99, 0.98, 0.30; V1, majority 0.37, 0.36, 0.34, 0.30 × 2 and minority 0.37, 0.35, 0.33, 0.30, 0.29; V2, majority 0.36, 0.35 × 2, 0.30 × 2 and minority 0.36, 0.35, 0.34, 0.30, 0.29.", "The electrons with a U may settle in several states, and this is the lowest that a search found in this cell.", "The band gap runs from the top of the valence bands at the zone-boundary point k = (0.5, 0, 0) in the majority spin to the bottom of the conduction bands at Γ in the other. The least direct gap within one spin lies at a point near k = (−0.19, 0.4, 0.41). Here k is in the reciprocal axes of the conventional cell."]}, "run_times": {"relaxation_and_ground_state": ["The learned potential PET-OMat, first guess at the structure, which DFT may not use (28 atoms): 11 s on 4 vCPUs (AMD EPYC).", "r²SCAN+U single point, 29 runs: from 10 s (28 atoms, 30 k-points, spin-polarised) to 2.1 min (56 atoms, 64 k-points, spin-polarised) on 16 vCPUs, summing to 17 min.", "r²SCAN+U search for the lowest filling of the orbitals, 3 runs (28 atoms, 9 k-points, spin-polarised, light settings): 30 to 88 s each on 4 vCPUs (AMD EPYC), summing to 3.0 min.", "r²SCAN+U relaxation, 2 runs (28 atoms, spin-polarised): 36 s (24 k-points, 6 steps) and 49 s (30 k-points, 8 steps) on 16 vCPUs.", "r²SCAN+U single point with band energies, 3 runs (28 atoms, 128 k-points, spin-polarised): from 48 s (bands at 44 k-points) to 88 s (bands at 134 k-points) on 16 vCPUs (AMD EPYC), summing to 3.2 min.", "Together these used 6.0 vCPU-hours."]}}